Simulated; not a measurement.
{"material": "P4/nmm BiOCl(001) on P6₃mc MoN(10-10)", "what": "A dielectric film's permittivity, and the inverse capacitance of its ideal interface, calculated in r²SCAN+rVV10", "check_against_measurements": "The interface capacitance from this method failed its check against measurements, so it is only an ideal, abrupt interface's and shouldn't be taken for a real device's. On six measured capacitors it did worse than guessing, being about 60 m²/F too low for two of amorphous Al₂O₃, for which sapphire stood in, and from 7 too low to 9 too high for the others. The permittivities were far better than guessing, but also missed the bars that were set beforehand: the static one through a few crystals with soft modes, and the electronic one narrowly.", "cell": {"method": "Both lattices are from r²SCAN+rVV10 in VASP, and the electrode is strained to fit the film. This is the pair's smallest fit, whose faces needn't be those that would grow. The learned potential PET-MAD, with D3's dispersion, relaxed 32 placings and chose the endings and how the two lie. r²SCAN+rVV10 in our DFT code then relaxed the stack to 0.01 eV/Å, within any symmetry that it nearly had, and with the electrode's last 3 Å held where that potential left it. The DFT runs have no spin. It wasn't searched for unstable modes, and nothing tests whether the two would react.", "film": {"bulk_lattice_lengths_A": [3.893, 3.893, 7.352], "atoms": 60, "thickness_between_outer_atoms_A": 35.1, "plane_at_the_interface_before_relaxing": "2 Cl"}, "electrode": {"bulk_lattice_lengths_A": [5.733, 5.733, 5.637], "atoms": 32, "thickness_between_outer_atoms_A": 9.1, "plane_at_the_interface_before_relaxing": "2 N", "strain_in_the_plane": "−2.3% and −4.0%"}, "shortest_distance_across": "2.59 Å, from the electrode's Mo to the film's Cl"}, "with_frozen_ions": {"method": "r²SCAN+rVV10, with electrons and then holes drawn in by a charged sheet over the film. The ions are frozen.", "program": "our DFT code", "no_value": "The gate changed the filling of the film's own levels by more than our limit, which is 2% of the added carriers, with both electrons and holes. That says nothing of a real stack's leakage, since this functional's gaps are too narrow and the levels may belong to the film's cut faces."}, "bulk_crystal": {"method": "The dielectric response of the film's bulk crystal in r²SCAN+rVV10, along the film's normal, at 0 K and in a fixed cell", "program": "our DFT code", "known_error": "Against measurements, the electronic value was 5% too high on average (41 crystals). The static one was a median of 5% off (43), but up to 60% too high where a mode is soft, and over three times too high in rutile.", "pressure_at_this_lattice_GPa": -0.1, "static_permittivity": 11.8, "electronic_permittivity": 4.77}, "structure": {"about": "As relaxed above. The first 60 atoms are the film's.", "cell_in_the_plane_A": [[3.893, 3.893], [-3.893, 3.893]], "symbols": "Cl Bi O O Bi Cl Cl Bi O O Bi Cl Cl Bi O O Bi Cl Cl Bi O O Bi Cl Cl Bi O O Bi Cl Cl Bi O O Bi Cl Cl Bi O O Bi Cl Cl Bi O O Bi Cl Cl Bi O O Bi Cl Cl Bi O O Bi Cl N N Mo Mo Mo Mo N N N N Mo Mo Mo Mo N N N N Mo Mo Mo Mo N N N N Mo Mo Mo Mo N N", "positions_A": "-1.81 3.92 51.61; 0.14 1.97 50.24; 0.14 0.02 48.99; 2.09 1.97 48.99; -1.81 3.92 47.74; 0.14 1.97 46.41; -1.81 3.92 44.21; 0.14 1.97 42.88; 0.14 0.02 41.63; 2.09 1.97 41.63; -1.81 3.92 40.38; 0.14 1.97 39.05; -1.81 3.92 36.85; 0.14 1.97 35.53; 0.14 0.02 34.28; 2.09 1.97 34.28; -1.81 3.92 33.03; 0.14 1.97 31.69; -1.81 3.91 29.49; 0.14 1.97 28.18; 0.14 0.02 26.92; 2.09 1.97 26.92; -1.81 3.91 25.68; 0.14 1.96 24.33; -1.80 3.90 22.13; 0.12 1.98 20.85; 0.13 0.03 19.58; 2.07 1.97 19.58; -1.85 3.95 18.33; -0.31 2.41 16.55; 2.09 3.92 51.61; 0.14 5.86 50.24; 0.14 3.92 48.99; -1.81 1.97 48.99; 2.09 3.92 47.74; 0.14 5.86 46.41; 2.09 3.92 44.21; 0.14 5.86 42.88; 0.14 3.92 41.63; -1.81 1.97 41.63; 2.09 3.92 40.38; 0.14 5.86 39.05; 2.09 3.92 36.85; 0.14 5.86 35.53; 0.14 3.92 34.28; -1.81 1.97 34.28; 2.09 3.92 33.03; 0.14 5.86 31.69; 2.09 3.91 29.49; 0.14 5.86 28.18; 0.14 3.91 26.92; -1.81 1.97 26.92; 2.09 3.91 25.68; 0.14 5.86 24.32; 2.08 3.91 22.13; 0.14 5.85 20.82; 0.14 3.88 19.54; -1.78 1.96 19.54; 2.10 3.90 18.33; 0.34 5.63 17.10; -0.58 2.50 6.00; 1.25 4.55 6.03; -2.46 2.58 6.71; -0.65 4.38 6.78; 1.33 2.62 6.84; 3.19 4.47 6.82; -2.60 4.50 7.58; -0.59 6.39 7.59; 0.28 3.56 8.42; 2.18 5.56 8.40; 2.29 3.57 9.14; 0.28 1.56 9.13; -1.62 3.56 9.36; 0.27 5.47 9.34; -1.73 5.57 10.15; 0.26 7.48 10.17; 1.33 4.48 10.92; -0.59 2.49 10.92; -0.69 4.48 11.68; 1.32 6.49 11.71; -0.69 0.61 11.92; 1.29 2.61 11.93; -0.57 6.38 12.67; -2.58 4.48 12.67; 2.24 5.51 13.51; 0.23 3.64 13.54; 0.37 1.63 14.18; 2.24 3.50 14.18; 0.36 5.66 14.47; -1.78 3.53 14.36; 0.18 7.59 15.14; -1.65 5.50 15.06"}, "run_times": ["structure search with the learned potential PET-MAD and D3 (92 atoms): 218 s on 16 vCPUs (AMD EPYC).", "r²SCAN+rVV10 relaxation of the stack in our DFT code (92 atoms): 579 s on 16 vCPUs (AMD EPYC).", "r²SCAN+rVV10 gating of the stack with frozen ions in our DFT code, 2 runs (92 atoms): 530 to 539 s each on 16 vCPUs (AMD EPYC).", "r²SCAN+rVV10 dielectric response of the bulk crystal in our DFT code (6 atoms): 39 s on 16 vCPUs (AMD EPYC)."]}